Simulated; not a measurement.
{"formula": "BiFeO3", "space_group": "Pm", "property": "piezoelectric response", "method": {"name": "r²SCAN+U (U = 2.5 eV on Fe), from the Berry phases and stresses of strained cells, the Born charges and the vibrations at Γ, at 0 K", "program": "dft", "known_error": "In our tests of r²SCAN on three crystals like wurtzite, d₃₃ was 2 to 20% from the measured one, and a soft crystal's coefficients, or those whose electrons' and atoms' parts largely cancel, can be much further off; none of those tests was on a magnet."}, "notes": ["The coefficients are the independent ones of one domain, in Voigt's notation, with x along a and y in the plane of a and b. e is for a held strain, and d for a free crystal. Both change sign in the inverted crystal.", "The values leave out spin–orbit coupling.", "The remaining notes are on the crystal's structure and ground state.", "In our tests on oxides, the gap in r²SCAN with a U missed measured ones by 0.5 eV on average, and was about as often too wide as too narrow.", "With spin–orbit coupling a gap in r²SCAN+U is usually too narrow, so it needn't be nearer the real one than the gap without.", "r²SCAN+U can choose the wrong magnetic order, or give one to a crystal that really has none."], "structure": {"cell": {"a": 3.835, "b": 3.688, "c": 4.805, "beta": 93.86}, "sites": [["Bi", "1a", 0, 0, 0], ["Fe", "1b", 0.4257, 0.5, 0.5738], ["O", "1a", 0.4217, 0, 0.7187], ["O", "1b", 0.3695, 0.5, 0.1885], ["O", "1b", 0.9283, 0.5, 0.7025]], "relaxed_in": "r²SCAN+U (U = 2.5 eV on Fe)", "starting_structure": "a calculated one from the Alexandria database"}, "values": {"largest_longitudinal_e_C_per_m2": null, "largest_longitudinal_d_pC_per_N": null, "largest_shear_d_pC_per_N": null, "size_of_hydrostatic_d_pC_per_N": null, "largest_longitudinal_g_mV_m_per_N": null, "largest_thickness_coupling_k2_percent": null, "largest_shear_thickness_coupling_k2_percent": null, "largest_clamped_film_e31f_C_per_m2": null, "largest_harvesting_figure_GPa": null, "e_C_per_m2": null, "d_pC_per_N": null}, "ground_state": {"method": "r²SCAN+U", "program": "dft", "energy_above_hull_meV_per_atom": 9, "magnetic_order": "antiferromagnetic"}, "notes_on_the_results": {"notes": ["No reliable coefficients were found. With the atoms free, the lowest eigenvalue of the elastic constants, which counts a shear's constant twice, is −97.2 GPa, and still −15.5 GPa with the vibrations and strains stiffened by their likely error, so in this method the structure is mechanically unstable. The lowest eigenvalue belongs to a strain in the proportions ε₄ = 1, ε₆ = −0.2, with x along a and y in the plane of a and b. What the strained cells gave in r²SCAN+U follows. Those numbers are for a cell that is held in this shape, and don't count as results. Elastic constants, with the atoms free and no field: C₁₁ = 146, C₁₂ = 91.6, C₁₃ = 56.8, C₂₂ = 206, C₂₃ = 67.5, C₃₃ = 110, C₄₄ = −44.1, C₅₅ = 49.4, C₆₆ = 85.5, C₁₅ = 30.2, C₂₅ = 16.3, C₃₅ = 26.2 and C₄₆ = 24.7 GPa. Piezoelectric stress coefficients, with x along a and y in the plane of a and b: e₁₁ = 2.40, e₁₂ = 0.64, e₁₃ = 0.13, e₁₅ = −0.73, e₂₄ = −19.35, e₂₆ = 3.92, e₃₁ = −0.03, e₃₂ = −0.72, e₃₃ = −1.48 and e₃₅ = −0.34 C/m².", "The remaining notes are on the crystal's structure and ground state.", "Another structure of this formula, a measured one (COD 2102909) in space group R3c, lies 5 meV per atom below the crystal."]}, "run_times": {"this_property": ["r²SCAN+U finite-difference Γ-point phonons with their ground state (10 atoms, 108 k-points, spin-polarised): 96 s on 16 vCPUs (AMD EPYC).", "r²SCAN+U single point with Berry-phase polarisation, 12 runs (10 atoms, spin-polarised): from 19 s (5×5×5 k-mesh) to 44 s (6×6×6 k-mesh) on 4 vCPUs (AMD EPYC), summing to 6.4 min.", "r²SCAN+U single point with Berry-phase polarisation, 18 runs (10 atoms, spin-polarised): from 7 s (5×5×5 k-mesh) to 21 s (6×6×6 k-mesh) on 16 vCPUs (AMD EPYC), summing to 4.7 min.", "HSE06 single point (10 atoms, 32 k-points, spin-polarised): 15 s on 16 vCPUs (AMD EPYC).", "HSE06 DFPT permittivity and Born charges with their ground state (10 atoms, 32 k-points, further k-points of its own for the field's response, spin-polarised): 3.5 min on 16 vCPUs (AMD EPYC).", "Together these used 3.1 vCPU-hours."]}}